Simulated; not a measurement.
{"formula": "VCr2Mn", "space_group": "Immm", "property": "Bader charges", "method": {"name": "r²SCAN, with Bader's analysis of the density", "program": "our DFT code", "known_error": "In our tests on over 100 crystals, our DFT code's and VASP's mean charges of an element differed by 0.01 e in the median, and by about 0.3 e at most, in perchlorates, where our DFT code's match a calculation with all the electrons."}, "notes": ["A Bader charge is not an oxidation state: in a salt it's usually smaller, and in an alloy it also counts how the atoms share the space.", "Our own script averages the atoms' charges, and gives any maximum of the density on a bond between two like atoms of a non-metal or metalloid to those atoms.", "Electrons between the atoms, as in an electride, count as an atom's unless the density has a maximum there.", "The remaining notes are on the crystal's structure and ground state.", "r²SCAN puts the magnetic metals Cr, Fe and Co too low in energy beside many of their compounds, so one that has been made can seem unstable, most of all where that element is among its competing phases.", "r²SCAN can give a metal moments that are too large, or that the real one lacks, and can choose the wrong order."], "structure": {"cell": {"a": 3, "b": 4.184, "c": 8.406}, "sites": [["V", "2a", 0, 0, 0], ["Cr", "4j", 0.5, 0, 0.2463], ["Mn", "2c", 0.5, 0.5, 0]], "relaxed_in": "r²SCAN", "starting_structure": "a calculated one from the Alexandria database"}, "values": {"mean_charges_e": {"V": 0.51, "Cr": -0.05, "Mn": -0.41}, "mean_basin_volumes_Å3": {"V": 11.6, "Cr": 13.4, "Mn": 14.4}}, "ground_state": {"method": "r²SCAN", "program": "our DFT code", "energy_above_hull_meV_per_atom": 28, "magnetic_order": "antiferromagnetic"}, "run_times": {"this_property": ["Our DFT code, r²SCAN single point with Bader charges (8 atoms, 840 k-points, spin-polarised): 38 s on 16 vCPUs (Intel Xeon)."]}}